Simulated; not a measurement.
{"step": "Si2Cl6* → 2 SiCl3*", "face": "PtSi(011)", "about": "Part of a network of reactions for the thermal atomic layer deposition of PtSi on itself. The slab was cut from the crystal at rev-vdW-DF2's lattice (a = 5.657, b = 3.626, c = 5.967 Å), and is 8.2 Å thick, with its lowest 50% of atoms held and Si outermost. In rev-vdW-DF2 it had the lowest surface energy of 37 endings of 9 low-index faces that aren't polar, each in its smallest cell, at chemical potentials midway between those of the film's equilibria with its two neighbouring solids. In rev-vdW-DF2's tests of this slab with Cl, CO and an adatom, a finer k-mesh than the energies' moved an energy of adsorption by up to 0.02 eV (1.4%), and more held layers by 0.11 eV (9.7%), where the percentages are of those energies' mean size.", "method": "Plane-wave PAW DFT in our DFT code. rev-vdW-DF2 made the structures and vibrations, from starts that learned potentials proposed, and r²SCAN+rVV10, optB88-vdW and RPBE are single points on those structures. optB88-vdW is close kin to rev-vdW-DF2, so their agreement shows little. RPBE has no dispersion, so it binds large fragments too weakly, to the slab and to each other. A star marks what is adsorbed. Energies are electronic, with no zero-point energy unless they say so. PET-MAD ran with D3 dispersion. The slab is Pt48Si48, with its lowest 48 atoms held, in a cell of 1.58 nm² by 30 Å, with a dipole correction. Its k-mesh is 2×2 shifted for structures and 2×2 shifted for energies, which are extrapolated from a Gaussian smearing of 0.2 eV. Each energy had a search for lower electronic states. rev-vdW-DF2's also tested for a magnet, and the other methods have spin only where it found one. In a bond or a structure the slab's atoms are marked (s) and the layer's (l), and z is from the slab's highest atom under the layer alone. Atoms count as bonded within 1.22 times the sum of their covalent radii plus 0.1 Å, and hollows of different stacking aren't told apart. Wavenumbers are with the slab held still, so by the reduced mass the stretch of a bond to one of its atoms is too low, by up to about half where that atom is much the lighter. The layer is held still too, so the stretch of a heavy atom's bond to one of its light atoms can be several times too low. The layer serves as the surface. Its atoms stay near their places in the lowest arrangement found in which all touch the slab, and none of the slab's moves by over about 1.8 Å. Each energy is taken against that layer alone. Whatever the equation names is added to the whole layer. Whether such a layer would form, or last at a process's temperature, isn't tested here. Each reactant and product is at its lowest found, in a cell of its own with the whole layer. But Si2Cl6* was sought by landing the free molecule, so a lower form may lie behind a barrier. A path may pass through such a form, and the values still count from the given one.", "the_layer_alone_in_rev-vdW-DF2": {"copies_by_their_bonds": {"Pt to 1 Si": 14, "Pt to 1 Pt and 2 Si": 4, "Pt to 2 Pt and 1 Si": 4, "Pt to 1 Pt and 1 Si": 4, "Pt to 3 Pt and 2 Si": 2}, "contacts_of_bonding_length_between_copies": {"Pt–Pt": 84}, "it_rebuilds_the_face": "It moves atoms of the slab by up to about 1.1 Å."}, "search": "The learned potential PET-MAD began 36 scans and 80 guesses with the bonds half made, and refined the lowest. DFT tried 3 of its lowest paths, and a lower one may exist. Moves between sites are taken to be faster than the step.", "known_errors": ["Against 15 barriers of small molecules on Ru, Rh, Ir and NiAl, derived from measurements (three are those of functionals that match molecular beams, one of them RPBE), the mean absolute error was 0.41 eV (46% of the mean size) in rev-vdW-DF2, 0.50 (55%) in r²SCAN+rVV10, 0.35 (39%) in optB88-vdW and 0.16 (18%) in RPBE. On average rev-vdW-DF2 put the 7 from the gas 0.56 eV (77%) too low, the 5 splittings on the surface 0.29 eV (31%) too low and the 3 recombinations 0.28 eV (22%) too high. In rev-vdW-DF2, 29 differences between them of over 0.2 eV (0.87 on average) were 58% off, and 86% had the right sign. So rev-vdW-DF2 missed our pass mark (0.2 eV and 25%, with differences under 50% off and 85% right in sign). RPBE met it. Trends between faces are barely tested. No measured case had a halogen, a precursor or a large ligand, or was on Mo or a silicide.", "That check is of clean faces. Among spectators only two values were checked, water's binding among O on Ru and CO's barrier to burning among O on Rh (with 0.44 of a layer, against the measured 0.5), and the mean absolute error was 0.18 eV (20% of the mean size) in rev-vdW-DF2, 0.33 (37%) in r²SCAN+rVV10, 0.18 (21%) in optB88-vdW and 0.27 (30%) in RPBE. These are too few for a pass.", "A lower arrangement may exist. A fragment that is no step's reactant has seldom had such a start.", "Of 161 random states and tops on covered faces, a search twice as long from another seed found one lower by over 0.1 eV for 29 (18%), by 1.12 eV at most, and only a higher one for 25. It found one for 1 of the 2 that had none.", "In 14 random cases with no spin in the narrower cells, VASP's r²SCAN+rVV10 gave the saddles' heights over their two ends within 0.008 eV of this program's on average (1.0% of their mean size), and 0.04 eV at worst."], "outcome": "On the lowest proposed path DFT couldn't converge this step's saddle, so the barrier is only an estimate, which may be too high or too low. The top is no stationary point: DFT relaxed it with its reacting coordinates held where PET-MAD's path was highest, and with springs on any other bond within the adsorbate that was about to part. Its distances from the slab were held too, as a first relaxation slid away from that point or was otherwise unsound. ", "top_above_the_reactants_eV": {"clean": {"rev-vdW-DF2": 0.45, "r²SCAN+rVV10": 0.43, "optB88-vdW": 0.51, "RPBE": 0.94}}, "top_above_the_free_molecule_eV": {"clean": {"rev-vdW-DF2": -0.05, "r²SCAN+rVV10": -0.14, "RPBE": 1.29}}, "in_rev-vdW-DF2": {"apart": {"Si2Cl6*": "Cl to 1 Pt"}, "at_the_top": {"bonds_to_the_slab_Å": {"Cl1–Pt(l)": [2.41], "Si2–Pt(l)": [2.28], "Cl8–Pt(l)": [2.53]}, "own_bonds_Å": {"Cl1–Si2": 2.59, "Si2–Cl3": 2.06, "Si2–Cl4": 2.06, "Si2–Si5": 2.77, "Si5–Cl6": 2.08, "Si5–Cl7": 2.06, "Si5–Cl8": 2.14}, "bader_charges_e": {"Cl1": -0.39, "Si2": 2.1, "Cl3": -0.71, "Cl4": -0.71, "Si5": 1.88, "Cl6": -0.7, "Cl7": -0.71, "Cl8": -0.61}, "work_function_eV": {"the_layer_alone": 5.58, "with_it": 5.71}, "wavenumbers_cm-1": "119i 26i 21 30 41 49 53 63 70 96 112 127 138 142 184 186 222 232 275 396 478 514 536 541", "structure_Å": "Cl1 0.00 0.00 3.37; Si2 2.14 -0.90 4.52; Cl3 2.26 0.92 5.50; Cl4 1.18 -2.26 5.74; Si5 4.82 -1.43 4.97; Cl6 5.82 -3.04 4.11; Cl7 5.27 -1.47 6.98; Cl8 5.81 0.37 4.34; Pt(l) 1.78 -1.22 2.29; Pt(l) 4.12 0.27 2.45"}}, "notes": ["Si2Cl6* is bound differently on the clean face (no bond to the slab), so the two faces' values are of unlike states.", "Si2Cl6* is taken as it lands from the gas, with no full bond from its Si to the slab. A form with one may be much lower, and may be the one in which it lands on another face.", "On the clean face, the reactants are still whole on both sides of the saddle, so it only changes how they're bound.", "The two faces' tops are bound in unlike ways, so their difference includes a change of path.", "In RPBE the reactant lies above the free molecule at this structure, so barriers and rates from that state mean little there."], "run_times": ["a search for a fragment's layers with the learned potential PET-MAD (128 atoms): 9,086 s on 16 vCPUs (AMD EPYC).", "anneals by molecular dynamics, and relaxations with a learned potential, and not DFT (124 atoms): 121 s on one shared H100.", "relaxations with a learned potential, and not DFT (124 atoms): 1 s on one shared H100.", "rev-vdW-DF2 relaxation of a slab in our DFT code, 5 runs (124 atoms): 258 to 484 s each on 16 vCPUs (AMD EPYC, Intel Xeon).", "rev-vdW-DF2 single point on a slab in our DFT code, with a search for lower electronic states, 4 runs (124 to 132 atoms): 56 to 803 s each on 16 vCPUs (AMD EPYC, Intel Xeon).", "a search for a fragment's poses with the learned potential PET-MAD (132 atoms): 1,239 s on 16 vCPUs (Intel Xeon).", "a search for a step's saddles with the learned potential PET-MAD (132 atoms): 6,573 s on 16 vCPUs (Intel Xeon).", "rev-vdW-DF2 search for a saddle and its ends in our DFT code, with the learned potential PET-MAD choosing the steps (132 atoms): 16,092 s on 16 vCPUs (Intel Xeon).", "r²SCAN+rVV10 single point on a slab in our DFT code, with a search for lower electronic states, 2 runs (124 to 132 atoms): 268 to 428 s each on 16 vCPUs (AMD EPYC, Intel Xeon).", "optB88-vdW single point on a slab in our DFT code, with a search for lower electronic states, 2 runs (124 to 132 atoms): 80 to 118 s each on 16 vCPUs (Intel Xeon).", "RPBE single point on a slab in our DFT code, with a search for lower electronic states, 2 runs (124 to 132 atoms): 171 to 224 s each on 16 vCPUs (Intel Xeon).", "rev-vdW-DF2 relaxation of a held top in our DFT code, with the learned potential PET-MAD choosing the steps (132 atoms): 178 s on 16 vCPUs (Intel Xeon).", "rev-vdW-DF2 force constants of an adsorbate by finite differences in our DFT code, 2 runs (132 atoms): 1,055 to 1,474 s each on 16 vCPUs (Intel Xeon)."]}